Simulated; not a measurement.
{"formula": "Co2Ga3", "space_group": "P-3m1", "property": "magnetic ground state among collinear orders", "method": {"name": "r²SCAN", "program": "dft", "known_error": "On metals of V to Ni other than oxides and halides in our tests, it told rightly whether a magnet has a net moment or is an antiferromagnet in 82 of 96, made strong magnets' net moments 14% too large on average, and gave moments to 13 of 22 that have no magnetic order. Its competing phases and elements may have used one too. Put on one zero, their energies agreed within 0.13 meV per atom in nine of ten, but about one magnetic run in fifty ended in another state."}, "notes": ["The moments are spins alone, and a site's is that within a sphere whose radius is about 0.4 of its atom's shortest bond.", "Moments that are too large can reverse the polarisation's sign, as they do in iron.", "r²SCAN puts the magnetic metals Cr, Fe and Co too low in energy beside many of their compounds, so one that has been made can seem unstable, most of all where that element is among its competing phases.", "In our tests r²SCAN made most magnetic metals' net moments too large, a few by over half. A weak moment can be several times too large, and even a large one may not be real."], "caution": "Some of these results are doubtful; see the notes after them.", "values": {"magnetic_order": "ferromagnetic", "kind_of_order_is_decided_in_this_method": false, "net_moment_μB_per_formula_unit": 1.31, "magnetisation_T": 0.23, "site_moments_μB": {"Co": 0.71}, "spin_polarisation_at_fermi_level_percent": -43, "list_of_orders": [{"order": "spins opposed in none of the Co–Co pairs at 2.66 Å, none at 4.00 Å and all at 4.22 Å", "energy_meV_per_magnetic_atom": -1.0}, {"order": "parallel spins", "energy_meV_per_magnetic_atom": 0}, {"order": "spins opposed in 1/3 of the Co–Co pairs at 2.66 Å, 1/3 at 4.00 Å and 2/3 at 4.22 Å", "energy_meV_per_magnetic_atom": 3.7}, {"order": "spins opposed in 2/3 of the Co–Co pairs at 2.66 Å, 2/3 at 4.00 Å and 2/3 at 4.22 Å", "energy_meV_per_magnetic_atom": 10.3}]}, "structure": {"cell": {"a": 4.003, "c": 4.856}, "sites": [["Co", "2d", "1/3", "2/3", 0.1361], ["Ga", "1a", 0, 0, 0], ["Ga", "2d", "1/3", "2/3", 0.6363]], "relaxed_in": "r²SCAN", "starting_structure": "a calculated one from the Alexandria database"}, "ground_state": {"method": "r²SCAN", "program": "dft", "energy_above_hull_meV_per_atom": 33}, "notes_on_the_results": {"notes": ["By their coarse meshes of k-points, the list's energies can be several meV off.", "The polarisation is averaged over about 0.1 eV, and is negative since it favours the minority spin.", "The magnetic order is undecided, since the lowest states are too close to rank with confidence. One of them has opposed spins and no net moment, and the values are for another.", "This is the lowest state found from ten collinear starts. The list's distances and energies, per Co, are from rougher runs with fewer k-points, on the structure relaxed from parallel spins. With the two compared states relaxed and with the full k-points, the best other state lies 0.6 meV per Co higher. The list leaves out further states, from +13.6 up."]}}